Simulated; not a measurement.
{"formula": "Sb2Se3", "space_group": "Pnma", "property": "point defect", "of": {"defect": "Al on Sb's site", "site": ["Sb", "4c", 0.3552, 0.25, 0.9615]}, "method": {"name": "r²SCAN+rVV10 supercell at one k-point, searched from several starting structures in PBEsol, corrected for its size, and set against HSE06's band edges, with the energies of the states that are stable or nearly so from a larger supercell of 120 atoms", "program": "VASP 6.6.1, with our DFT code for the band edges and the permittivity, and pydefect 0.10.1 for the correction", "known_error": "This sort of defect wasn't checked systematically, but donors' levels deeper than 0.1 eV were 0.4 eV from measured ones on average, and anion vacancies' 0.6 eV; formation energies were 0.5 eV off for Schottky and Frenkel pairs, nearly all in halides, and a like calculation of neutral oxygen vacancies was 0.8 eV off; those tests had no larger supercell."}, "notes": ["Only the nearest neighbours are listed, so longer bonds may be left out. An element's sites are numbered in the order in which the structure lists them.", "The remaining notes are on the crystal's structure and ground state.", "Without spin–orbit coupling, a narrow gap in r²SCAN+rVV10 of a compound of Sb, Te, Hg or Tl can be too wide as well as too narrow."], "structure": {"cell": {"a": 12.011, "b": 3.989, "c": 11.603}, "sites": [["Sb", "4c", 0.0302, 0.25, 0.1709], ["Sb", "4c", 0.3552, 0.25, 0.9615], ["Se", "4c", 0.0531, 0.25, 0.6287], ["Se", "4c", 0.2104, 0.25, 0.306], ["Se", "4c", 0.3721, 0.25, 0.5542]], "relaxed_in": "r²SCAN+rVV10", "starting_structure": "a measured one from the Crystallography Open Database"}, "values": {"host_band_gap_eV": 1.41, "stable_charges": [0], "further_charges_may_be_stable": true, "transition_levels": [], "formation_energy_with_fermi_level_at_valence_band_top_eV": {"0": 0.56}, "formation_energy_with_fermi_level_in_mid_gap_eV": 0.56, "growth_for_these_energies": {"favours_the_defect": "most", "chemical_potentials_from_elements_at_0_K_eV": {"Al": -2.11, "Sb": -0.36}, "in_equilibrium_with": ["solid Al₂Se₃ from the Materials Project"]}}, "ground_state": {"method": "r²SCAN+rVV10", "program": "our DFT code", "energy_above_hull_meV_per_atom": 0, "magnetic_order": "none"}, "notes_on_the_results": {"notes": ["Charges from 0 to −2 were calculated, in a supercell of 60 atoms whose images lie 11.6 Å apart. There, at one mean-value k-point, away from Γ, VASP relaxed 32 defect structures with PBEsol, and then, with r²SCAN+rVV10, the best at each charge that the defect held. A relaxation stops, often at its first step in the second functional, once it is predicted to gain under 4 meV more in the first or 8 meV in the second, and that gain is counted. One that runs out of steps may have up to 50 meV left. The size correction (after Kumagai and Oba) uses a static permittivity of 13 to 111 by axis. Each of two sites of Sb had its own search through the charges. The numbers here are for the site Sb2, on which the defect costs least in r²SCAN+rVV10, to within 0.05 eV, at a charge of 0.", "Aligned by the mean electrostatic potential, HSE06's valence-band top lies 0.17 eV below r²SCAN+rVV10's, and its conduction-band bottom 0.15 eV above r²SCAN+rVV10's, whose gap is 1.08 eV with the supercell's settings. These values leave out spin–orbit coupling, which narrows the ground state's gap by 0.08 eV. Unless it is said below, a deep level stays put while those edges move, so its depth changes by that edge's shift.", "With r²SCAN+rVV10, VASP also relaxed the states that are stable or nearly so in a larger supercell, of 120 atoms whose images lie 16.7 Å apart, and corrected them likewise. That changed their energies by −0.05 eV at 0. The results include those changes, while the structures and any other state's energy are the first cell's. Counting from the valence-band top, the first cell alone gave no level in the gap.", "The defect is neutral at every Fermi level, with no level in the gap.", "At a charge of 0, it has 5 Se at 2.38 to 2.62 Å, where Sb had 5 Se at 2.60 to 2.99 Å, and lies 0.6 Å off the site.", "No run was made at a positive charge, since the search stops where PBEsol shows no level of the defect's own for more holes, so such a state isn't ruled out.", "The levels on the other site are only for information, and are from r²SCAN+rVV10's energies in the first supercell, counted from HSE06's valence-band top. On Sb1 it costs 0.21 eV more in mid-gap, and has (0/−2) at 1.12 eV."]}, "run_times": {"this_property": ["Our DFT code, r²SCAN single point (20 atoms, 20 k-points): 16 s on 4 vCPUs (AMD EPYC).", "Our DFT code, r²SCAN single point (20 atoms, 84 k-points): 13 s on 16 vCPUs (AMD EPYC).", "Our DFT code, r²SCAN single point with band energies, 3 runs (20 atoms, 20 k-points): from 10 s (bands at 41 k-points) to 18 s (bands at 59 k-points) on 16 vCPUs (AMD EPYC), summing to 44 s.", "Our DFT code, r²SCAN single point with band energies (20 atoms, 32 k-points, bands at 4 k-points): 24 s on 4 vCPUs (AMD EPYC).", "Our DFT code, HSE06 single point with band energies (20 atoms, 32 k-points, bands at 4 k-points): 4.3 min on 32 vCPUs (AMD EPYC).", "Our DFT code, r²SCAN DFPT Γ-point phonons, permittivity and Born charges with their ground state (20 atoms, 40 k-points, 240-point k-mesh for the density and further k-points of its own for the field's response): 8.1 min on 16 vCPUs (AMD EPYC).", "Our DFT code, r²SCAN DFPT Γ-point phonons with their ground state (20 atoms, 162 k-points): 3.9 min on 16 vCPUs (AMD EPYC).", "pydefect, finite-size charge corrections, 10 runs: 3 s each on 4 vCPUs (AMD EPYC), summing to 30 s.", "Its runs, timed or not, include those on the perfect crystal, and any on an element, but not those behind its hull of competing phases."]}}